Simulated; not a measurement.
{"formula": "V6FeIr", "space_group": "Amm2", "property": "relaxed structure and formation energy", "method": {"name": "r²SCAN", "program": "dft", "known_error": "On magnetic metals in our tests, it missed measured formation enthalpies by 0.08 eV per atom and volumes by 2% on average. Its competing phases and elements may have used any of our builds. Put on one zero, their energies agreed within 0.13 meV per atom in nine of ten, but about one magnetic run in fifty ended in another state."}, "notes": ["A learned potential took the relaxation's first steps, and DFT finished it. No distortion of lower symmetry was looked for, except any that an order of spins or orbitals brings, so the crystal may be unstable against one.", "The values with spin–orbit coupling rest on a further run, with no atom moved and the spins started along c. All the others leave it out.", "The hull is built from a list of measured and predicted phases of these elements, in the same method. Most of those were relaxed by a learned potential and then loosely by DFT, which in a few left the potential's cell as it was.", "In our tests the cohesive energies of 22 transition metals missed by 0.4 eV per atom on average, and a compound carries its elements' errors in proportion.", "The states at the Fermi level are averaged over about 0.1 eV.", "A label such as V1 counts that element's sites, in the structure's order.", "The formation energy is relative to bcc V, ferromagnetic bcc Fe and fcc Ir.", "r²SCAN puts the magnetic metals Cr, Fe and Co too low in energy beside many of their compounds, so one that has been made can seem unstable, most of all where that element is among its competing phases. In our tests, the formation energies of CoSb, Co₂P, Zr₂Co, HfCo₂, FeGe, FeSi and Cr₃Si lay about 0.1 to 0.2 eV per atom above measured ones, but those of Pt's alloys with Cr or Fe (CrPt₃, FePt, FePt₃ and Fe₃Pt) lay about as far below.", "r²SCAN can give a metal moments that are too large, or that the real one lacks, and can choose the wrong order."], "values": {"formation_energy_eV_per_atom": -0.272, "energy_above_hull_meV_per_atom": 52, "cohesive_energy_eV_per_atom": 5.25, "band_gap_eV": 0.0, "states_at_fermi_level_per_eV_per_atom": 0.59, "unenhanced_sommerfeld_coefficient_mJ_per_K2_per_mol_of_atoms": 1.4, "density_g_per_cm3": 8.85, "volume_Å3_per_atom": 12.98, "magnetic_order": "ferrimagnetic", "kind_of_order_is_decided_in_this_method": true, "net_moment_μB_per_formula_unit": 0.69, "formation_energy_with_spin_orbit_eV_per_atom": -0.276, "band_gap_with_spin_orbit_eV": 0.0, "states_at_fermi_level_with_spin_orbit_per_eV_per_atom": 0.6, "dimensions_of_bonding": 3, "is_polar": true, "nearest_neighbours_Å": {"V–Fe": 2.54, "V–V": 2.54, "V–Ir": 2.56}, "neighbours": {"V1": "10 V (8 at 2.54 to 2.59 and 2 at 2.96 Å), 2 Ir at 2.97 Å and 2 Fe at 2.97 Å", "V2": "10 V (4 at 2.54, 4 at 2.57 and 2 at 2.96 Å), 2 Fe at 2.95 Å and 2 Ir at 2.97 Å", "V3": "2 Fe at 2.54 and 2.60 Å, 10 V at 2.54 to 3.05 Å and 2 Ir at 2.59 Å", "V4": "2 Ir at 2.56 and 2.57 Å, 10 V (4 at 2.56 to 2.57 and 6 at 2.95 to 2.98 Å) and 2 Fe at 2.57 Å", "Fe": "12 V (8 at 2.54 to 2.60 and 4 at 2.95 to 2.97 Å) and 2 Ir at 2.96 Å", "Ir": "12 V (8 at 2.56 to 2.59 and 4 at 2.97 Å) and 2 Fe at 2.96 Å"}, "lowest_mixture_of_other_formulas": [{"formula": "V3Fe", "space_group": "P4/mmm", "share_of_atoms": 0.5, "formation_energy_eV_per_atom": -0.085, "structure_is_by_analogy": true}, {"formula": "V3Ir", "space_group": "Pm-3n", "share_of_atoms": 0.5, "formation_energy_eV_per_atom": -0.563, "structure_is_from": "the Materials Project"}], "energy_above_that_mixture_meV_per_atom": 52}, "structure": {"cell": {"a": 4.18, "b": 5.935, "c": 8.374}, "sites": [["V", "2a", 0, 0, 0], ["V", "2b", 0.5, 0, 0.2508], ["V", "4d", 0, 0.2428, 0.2495], ["V", "4e", 0.5, 0.2511, 0.5002], ["Fe", "2a", 0, 0, 0.4988], ["Ir", "2b", 0.5, 0, 0.7485]], "relaxed_in": "r²SCAN", "before_relaxation": {"source": "a calculated one from the Alexandria database", "space_group": "Amm2", "cell": {"a": 4.185, "b": 5.946, "c": 8.362}, "sites": [["V", "2a", 0, 0, 0], ["V", "2b", 0.5, 0, 0.2496], ["V", "4d", 0, 0.2412, 0.2494], ["V", "4e", 0.5, 0.2499, 0.4997], ["Fe", "2a", 0, 0, 0.499], ["Ir", "2b", 0.5, 0, 0.7486]]}}, "notes_on_the_results": {"notes": ["Another structure of this formula, one from OQMD in space group Pm-3, lies 49 meV per atom below the crystal. That structure has a formation energy of −0.321 eV per atom and 13.0 Å³ per atom, and is listed with 8 atoms in its primitive cell. On its own mesh of k-points, that structure's gap is zero in r²SCAN."]}, "run_times": {"relaxation_and_ground_state": ["The learned potential PET-OMat, first guess at the structure, which DFT may not use (8 atoms): 9 s on 4 vCPUs (AMD EPYC).", "r²SCAN single point, 2 runs (8 atoms, spin-polarised): 65 s (90 k-points) and 90 s (256 k-points, light settings) on 4 vCPUs (Intel Xeon).", "r²SCAN relaxation, 6 runs (spin-polarised): from 32 s (8 atoms, 864 k-points, 4 steps) to 2.1 min (16 atoms, 256 k-points, 6 steps) on 16 vCPUs (Intel Xeon), summing to 8.1 min.", "r²SCAN single point, 51 runs (light settings): from 12 s (8 atoms, 288 k-points) to 58 s (16 atoms, 144 k-points, spin-polarised) on 4 vCPUs (Intel Xeon), summing to 32 min.", "r²SCAN single point, 12 runs (spin-polarised): from 11 s (16 atoms, 180 k-points, light settings) to 73 s (16 atoms, 500 k-points) on 16 vCPUs, summing to 6.1 min.", "r²SCAN single point with band energies (8 atoms, 1,000 k-points, bands at 346 k-points, spin-polarised): 47 s on 16 vCPUs (Intel Xeon).", "r²SCAN single point with density of states (8 atoms, 216 k-points, 1,728-point k-mesh for the density of states, spin-polarised): 20 s on 16 vCPUs (Intel Xeon).", "r²SCAN+SOC single point with density of states (8 atoms, 216 k-points, 1,728-point k-mesh for the density of states): 84 s on 16 vCPUs (Intel Xeon).", "Together these used 6.8 vCPU-hours."]}}